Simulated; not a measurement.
{"formula": "Zr2MoFe3", "space_group": "R-3m", "property": "Bader charges", "method": {"name": "r²SCAN, with Bader's analysis of the density", "program": "our DFT code", "known_error": "In our tests on over 100 crystals, our DFT code's and VASP's mean charges of an element differed by 0.01 e in the median, and by about 0.3 e at most, in perchlorates, where our DFT code's match a calculation with all the electrons."}, "notes": ["A Bader charge is not an oxidation state: in a salt it's usually smaller, and in an alloy it also counts how the atoms share the space.", "Our own script averages the atoms' charges, and gives any maximum of the density on a bond between two like atoms of a non-metal or metalloid to those atoms.", "Electrons between the atoms, as in an electride, count as an atom's unless the density has a maximum there.", "The remaining notes are on the crystal's structure and ground state.", "r²SCAN puts the magnetic metals Cr, Fe and Co too low in energy beside many of their compounds, so one that has been made can seem unstable, most of all where that element is among its competing phases.", "r²SCAN can give a metal moments that are too large, or that the real one lacks, and can choose the wrong order."], "structure": {"cell": {"a": 5.092, "c": 12.572}, "sites": [["Zr", "6c", 0, 0, 0.3759], ["Mo", "3a", 0, 0, 0], ["Fe", "9d", 0.5, 0, 0.5]], "relaxed_in": "r²SCAN", "starting_structure": "a calculated one from the Alexandria database"}, "values": {"mean_charges_e": {"Zr": 1.29, "Mo": -0.78, "Fe": -0.6}, "mean_basin_volumes_Å3": {"Zr": 14.8, "Mo": 19.3, "Fe": 15.1}}, "ground_state": {"method": "r²SCAN", "program": "our DFT code", "energy_above_hull_meV_per_atom": 64, "magnetic_order": "antiferromagnetic"}, "run_times": {"this_property": ["Our DFT code, r²SCAN single point with Bader charges (12 atoms, 500 k-points, spin-polarised): 27 s on 16 vCPUs (AMD EPYC)."]}}